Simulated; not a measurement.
{"film": "fluorosilicate glass (SiOF) with 7% F", "gas": "Cl₂", "method": "Plane-wave PAW DFT in VASP 6.6.1, at Γ, in fixed periodic cells with one neutral molecule or atom of the gas. The learned potential PET-MAD-S 1.6, with D3, proposed the sites and paths, and chose the optimiser's steps. Any structure here was then relaxed on r²SCAN+rVV10's own forces, with a cutoff of 400 eV and VASP's standard PAW datasets for most non-metals. Those settings also gave the vibrations, and leave multiple bonds such as N₂'s about 1% too long. Energies are single points at those structures, with more accurate datasets and a cutoff of 600 eV, in r²SCAN+rVV10, rev-vdW-DF2, PBE0-D3(BJ) and r²SCAN. The last lacks long-range dispersion, and any of them may prefer another site or path than the first's. Spin is assumed to be absent. Energies have no zero-point or thermal term, unless they say so.", "cells": "The film is modelled by 5 periodic cells, with no surface, which were chosen from 12 for a low energy and a wide gap. Each was built from chosen groups, with no dangling bond, by Wooten, Winer and Weaire's bond switching on our own rough springs, at a chosen 2.1 g/cm³, so its chemistry is assumed, and a deposited film has more defects. The learned potential PET-MAD-S 1.6 then relaxed each, with or without a brief anneal, and kept whichever of 50 or more local disturbances lowered it, and r²SCAN+rVV10 relaxed it to zero stress. This case tried 5 of them, with their atoms relaxed again in VASP.", "check_against_measurements": "This case has no verdict of its own. r²SCAN+rVV10's medians, with zero-point energy, were compared with measurements by marks that were set beforehand. Plain, melt-quenched amorphous SiO₂ passes, against silica glass. For He, Ne, H₂, O₂, Ar and N₂ the barriers to diffusion are off by 0.11 eV (14%) on average, and the permeabilities, at 200 to 1,000 °C, by a factor of 5. With Kr too, the permeabilities' activation energies are off by 0.16 eV (19%). Ar's barriers are too high, and O₂'s and N₂'s too low. SiO₂ of ordinary density that was built by bond switching is too open: its permeabilities are about 30 times too high, and their activation energies just miss their mark of 25%. A looser set of four barriers to diffusion, whose real films may differ from these cells, is off by 44%, and misses its mark of 35%. He's in amorphous ZrSiO₄ is within 1%, and water's is too low by under 10% in SiO₂ and by about a quarter in porous SiCOH, but H₂'s in hydrogenated carbon is six times too high. Against membranes that probably have pores or defects, with no mark, the activation energies of He and H₂ in SiC:H are six to eight times too high, and in the most methylated SiCOH, He's is about 20% too high and CO₂'s a third of the measured one. So a deposited film may pass a gas far more easily than these cells do.", "known_errors": "These are of the barrier to permeation in r²SCAN+rVV10, with percentages of the values' mean size. A case's cells scatter by 0.42 eV (37%) on average, as a standard deviation, so a median of five is itself rough. In cells of 22 films, nearly all of light elements, eight k-points or single points in a second code (our DFT code) each moved it by under 0.01 eV (under 1%) on average. Relaxing at the final settings moved it by 0.02 eV (1%), mostly through one cell that fell by a fifth. In the learned potential, eight copies of the cell with one molecule lowered it by 0.04 eV (3%) on average, and by up to 0.12 eV, in the 20 that converged. A harder search from another seed gave the same value, to 0.03 eV, in 24 of 28 cells, a lower one in two, a higher one in one, and no path in one. ", "film_alone": {"atoms_in_a_cell": {"Si": 36, "F": 8, "O": 68}, "density_g_per_cm3": 2.19, "median_gap_at_Γ_eV": {"r²SCAN+rVV10": 6.45, "rev-vdW-DF2": 5.65, "PBE0-D3(BJ)": 8.45, "r²SCAN": 6.57}}, "definitions": "A cell's path is the lowest that was found on which the gas can go on without end, in any one direction, through the periodic film. A window is a narrow place between two voids, and a top is a maximum of the energy along a path. The barrier to permeation is the highest top's energy minus the free gas's, and is negative where the whole path lies below that. The barrier to diffusion is that top's energy minus the cell's lowest site's, for a gas that has come to equilibrium among the sites. The gas has to stay whole, with no new covalent bond, though it may bind to a metal's ion, and H₂O, NH₃, HF and H₂ to any cation. Nothing here includes pinholes, cracks, grain boundaries, pores wider than a cell or transport after a reaction, any of which can carry far more in a real film. The potential searched the windows, dropping any hop in which the gas reacts, and it alone shows that a path joins up. DFT converged those of its tops that could be the highest, and their rivals, and then relaxed to both sides of the highest. A ring is a loop of the film's bonds at that top. The gas is followed in straight lines from the top to the minima on both sides, and may cross the smallest ring well before or after the top, which counts only if that ring is still whole. A larger ring is also named if one was found around the gas at the top. A top's lowest vibration is taken for the one along the path, and is left out. The gas's vibrations are harmonic, with the film held. One whose force constant is negative or under 0.05 eV/Å² is listed as soft, and is raised to that wherever it's used. The film's strain energy is that of its atoms as they stand, with the gas taken away, minus the relaxed film's. Two of the film's atoms count as bonded up to 0.33 Å beyond their covalent radii's sum, but not a metal to a metal, Si or Ge, nor two cations that only share an edge. A bond is listed as broken or made only if their distance also changes by more than 0.5 Å.", "cells_with_a_value": 5, "median_barrier_to_permeation_eV": {"r²SCAN+rVV10": 0.9, "rev-vdW-DF2": 1.06, "PBE0-D3(BJ)": 1.03, "r²SCAN": 1.38}, "methods_with_dispersion_agree_on_that": {"on_the_sign": true, "spread_eV": 0.16, "as_a_percent_of_r²SCAN+rVV10's": 18}, "median_barrier_to_diffusion_eV": {"r²SCAN+rVV10": 1.39, "rev-vdW-DF2": 1.48, "PBE0-D3(BJ)": 1.43, "r²SCAN": 1.43}, "r²SCAN+rVV10's_medians_with_the_gas's_zero-point_energy_eV": {"permeation": 0.94, "diffusion": 1.41}, "rough_permeability": {"about": "By transition-state theory at each cell's highest top alone: (kT/h) × (q_top/q_gas) × exp(−E/kT) × L²/(3V) ÷ RT. E is the barrier to permeation with no zero-point energy, L the path's repeat and V the cell's volume. q_top is the partition function of the gas's vibrations there, less the lowest, and q_gas the free ideal gas's in a unit volume, both from the bottoms of their wells. Every method takes r²SCAN+rVV10's vibrations. For a dilute gas, the flux through a film is this times the difference in pressure, divided by the thickness. It leaves out other paths and tops, tunnelling, the film's own motion and any change in the film on heating. It's therefore uncertain by a power of ten at best, and by many where the barrier is high, the film is cold or the cells differ. At 25 °C the median cell's lowest site would be half full at about 1e4 Pa, above which the gas isn't dilute and this may not hold.", "median_log10_of_mol_per_m_s_Pa": {"25 °C": {"r²SCAN+rVV10": -32.4, "rev-vdW-DF2": -35.0, "PBE0-D3(BJ)": -34.5, "r²SCAN": -40.4}, "200 °C": {"r²SCAN+rVV10": -26.4, "rev-vdW-DF2": -28.0, "PBE0-D3(BJ)": -27.7, "r²SCAN": -31.5}, "400 °C": {"r²SCAN+rVV10": -23.3, "rev-vdW-DF2": -24.4, "PBE0-D3(BJ)": -24.2, "r²SCAN": -26.9}, "900 °C": {"r²SCAN+rVV10": -20.0, "rev-vdW-DF2": -20.7, "PBE0-D3(BJ)": -20.6, "r²SCAN": -22.1}}, "r²SCAN+rVV10's_in_each_cell": {"25 °C": [-34.8, -32.4, -40.2, -30.9, -22.9], "200 °C": [-27.8, -26.4, -31.3, -25.4, -20.2], "400 °C": [-24.2, -23.3, -26.8, -22.6, -18.7], "900 °C": [-20.4, -20.0, -22.1, -19.6, -17.2]}}, "by_cell": {"cell 1": {"search": "The potential tried 73 windows and relaxed 70 hops among 47 sites, in 43,798 force calls. The path repeats after 17.1 Å. DFT was run at 3 of its 11 tops, and at 2 of rival paths.", "highest_top": {"energy_above_the_free_gas_eV": {"r²SCAN+rVV10": 1.07, "rev-vdW-DF2": 1.2, "PBE0-D3(BJ)": 1.22, "r²SCAN": 1.56}, "r²SCAN+rVV10": {"it_is": "a converged saddle", "zero-point_energy_above_the_free_gas's_eV": 0.04, "gas's_wavenumbers_per_cm": [100, 140, 180, 190, 550], "gas's_bonds_Å": [1.974], "nearest_contacts_Å": "Cl···F 2.76, Cl···O 2.76, Cl···O 2.86, Cl···F 2.95, Cl···O 2.97, Cl···O 3.04", "gas's_Bader_charge": 0.03, "from_its_centre_to_the_untouched_film's_nearest_atom_Å": 1.98, "film's_largest_move_Å": "F 1.64", "film's_strain_energy_eV": 1.02, "film's_bonds_changed": "none", "gas's_atoms_from_its_centre_Å": "Cl -0.19 0.96 -0.15; Cl 0.19 -0.96 0.15", "film's_atoms_within_4_Å_of_that_centre": "O 0.99 0.39 2.42; F 2.22 0.19 -1.67; O -2.63 -1.22 1.06; O -1.38 0.89 -2.75; F 1.26 -2.09 -2.12; O 3.09 0.60 0.75; O -1.34 -1.76 -2.57; Si 2.57 0.16 2.21; O -1.18 2.06 2.50; O -3.23 -0.37 -1.37; Si -2.28 -0.45 -2.65; Si 0.24 1.62 3.14; Si 3.49 0.12 -0.74; Si -3.61 -0.29 0.19; Si -0.09 -2.74 -2.62; O -3.58 1.22 0.72; O -1.41 -3.57 0.69; Si -2.33 -2.68 1.67"}}, "barrier_to_diffusion_eV": {"r²SCAN+rVV10": 1.53, "rev-vdW-DF2": 1.59, "PBE0-D3(BJ)": 1.58, "r²SCAN": 1.58}, "the_step_across_that_top_in_r²SCAN+rVV10": {"gas's_move_Å": 2.2, "film's_largest_move_Å": 1.7, "smallest_ring_found_that_the_gas_passes_through": "Si₁₁O₁₁", "top_above_the_minima_on_its_two_sides,_at_the_relaxations'_settings_eV": [0.78, 0.18]}}, "cell 2": {"search": "The potential tried 71 windows and relaxed 11 hops among 28 sites, in 15,124 force calls. The path repeats after 11.8 Å. DFT was run at 2 of its 5 tops, and at 0 of rival paths.", "highest_top": {"energy_above_the_free_gas_eV": {"r²SCAN+rVV10": 0.9, "rev-vdW-DF2": 1.06, "PBE0-D3(BJ)": 1.03, "r²SCAN": 1.38}, "r²SCAN+rVV10": {"it_is": "a converged saddle", "zero-point_energy_above_the_free_gas's_eV": 0.04, "gas's_wavenumbers_per_cm": [120, 130, 180, 210, 560], "gas's_bonds_Å": [1.965], "nearest_contacts_Å": "Cl···O 2.72, Cl···O 2.82, Cl···O 2.86, Cl···O 2.90, Cl···Si 2.98, Cl···F 2.99", "gas's_Bader_charge": 0.01, "from_its_centre_to_the_untouched_film's_nearest_atom_Å": 2.36, "film's_largest_move_Å": "O 0.84", "film's_strain_energy_eV": 0.62, "film's_bonds_changed": "none", "gas's_atoms_from_its_centre_Å": "Cl -0.30 -0.80 -0.49; Cl 0.30 0.80 0.49", "film's_atoms_within_4_Å_of_that_centre": "O -2.45 0.24 1.08; O -1.93 1.47 -1.25; O -0.93 -1.50 2.37; O 2.44 -0.31 -1.70; F 2.27 -2.19 0.14; Si -3.05 1.01 -0.19; Si 2.32 -1.88 -1.41; Si -2.44 -1.05 2.01; O 2.13 0.44 2.59; O 1.03 -2.54 -2.10; O 3.24 1.28 0.24; O 0.13 2.99 -1.83; Si -1.25 2.37 -2.37; Si 3.25 1.04 -1.36; Si 3.47 0.68 1.72"}}, "barrier_to_diffusion_eV": {"r²SCAN+rVV10": 1.39, "rev-vdW-DF2": 1.48, "PBE0-D3(BJ)": 1.43, "r²SCAN": 1.43}, "the_step_across_that_top_in_r²SCAN+rVV10": {"gas's_move_Å": 4.1, "film's_largest_move_Å": 1.0, "smallest_ring_found_that_the_gas_passes_through": "Si₉O₉", "top_above_the_minima_on_its_two_sides,_at_the_relaxations'_settings_eV": [1.42, 0.23]}}, "cell 3": {"search": "The potential tried 73 windows and relaxed 67 hops among 48 sites, in 42,988 force calls. The path repeats after 12.1 Å. DFT was run at 2 of its 7 tops, and at 4 of rival paths.", "highest_top": {"energy_above_the_free_gas_eV": {"r²SCAN+rVV10": 1.36, "rev-vdW-DF2": 1.49, "PBE0-D3(BJ)": 1.53, "r²SCAN": 1.84}, "r²SCAN+rVV10": {"it_is": "a converged saddle", "zero-point_energy_above_the_free_gas's_eV": 0.04, "gas's_wavenumbers_per_cm": [100, 160, 180, 210, 560], "gas's_bonds_Å": [1.972], "nearest_contacts_Å": "Cl···O 2.73, Cl···F 2.76, Cl···F 2.82, Cl···O 2.86, Cl···O 2.90, Cl···O 2.96", "gas's_Bader_charge": 0.02, "from_its_centre_to_the_untouched_film's_nearest_atom_Å": 2.14, "film's_largest_move_Å": "O 2.07", "film's_strain_energy_eV": 1.09, "part_of_that_which_stays_once_the_film_is_relaxed_without_the_gas_eV": 0.31, "film's_bonds_changed": "none", "gas's_atoms_from_its_centre_Å": "Cl 0.45 -0.88 0.07; Cl -0.45 0.88 -0.07", "film's_atoms_within_4_Å_of_that_centre": "F -2.40 -1.06 0.10; O 2.39 1.07 -0.72; O -1.64 -0.33 -2.41; O 0.75 0.68 -2.81; Si -2.33 -1.42 -1.44; O 1.64 2.08 1.65; Si 2.25 0.51 -2.23; O -1.03 2.37 2.14; Si 2.50 2.30 0.32; Si 0.44 2.05 2.73; O 0.42 0.58 3.38; Si -0.71 0.48 -3.47; F -0.35 -3.52 0.63; O -1.59 -2.86 -1.57; O 2.24 -1.21 2.65; O -0.24 -2.01 3.10; O 2.71 -1.04 -2.37; Si 0.91 -0.95 3.54; Si -2.58 1.91 2.21; O -3.28 2.01 0.75; O -2.74 0.41 2.79"}}, "barrier_to_diffusion_eV": {"r²SCAN+rVV10": 1.89, "rev-vdW-DF2": 1.96, "PBE0-D3(BJ)": 2.03, "r²SCAN": 1.97}, "the_step_across_that_top_in_r²SCAN+rVV10": {"gas's_move_Å": 3.7, "film's_largest_move_Å": 0.7, "smallest_ring_found_that_the_gas_passes_through": "Si₁₀O₁₀", "larger_ring_found_around_the_gas_at_the_top": "Si₁₁O₁₁", "top_above_the_minima_on_its_two_sides,_at_the_relaxations'_settings_eV": [0.93, 0.14]}}, "cell 4": {"search": "The potential tried 71 windows and relaxed 16 hops among 36 sites, in 15,676 force calls. The path repeats after 11.8 Å. DFT was run at 1 of its 8 tops, and at 1 of rival paths.", "highest_top": {"energy_above_the_free_gas_eV": {"r²SCAN+rVV10": 0.82, "rev-vdW-DF2": 0.98, "PBE0-D3(BJ)": 0.92, "r²SCAN": 1.28}, "r²SCAN+rVV10": {"it_is": "a converged saddle", "zero-point_energy_above_the_free_gas's_eV": 0.04, "gas's_wavenumbers_per_cm": [80, 150, 200, 210, 560], "gas's_bonds_Å": [1.974], "nearest_contacts_Å": "Cl···O 2.84, Cl···O 2.85, Cl···O 2.85, Cl···O 2.94, Cl···O 2.94, Cl···O 2.96", "gas's_Bader_charge": 0.0, "from_its_centre_to_the_untouched_film's_nearest_atom_Å": 2.44, "film's_largest_move_Å": "O 0.53", "film's_strain_energy_eV": 0.59, "film's_bonds_changed": "none", "gas's_atoms_from_its_centre_Å": "Cl -0.89 0.42 -0.11; Cl 0.89 -0.42 0.11", "film's_atoms_within_4_Å_of_that_centre": "O 0.85 2.22 1.59; O 0.28 0.99 -2.75; O 1.07 0.01 2.91; O 1.04 -1.53 -2.51; O -1.32 1.13 2.61; Si 0.24 1.38 2.82; Si -0.06 -0.53 -3.13; O -1.50 -1.03 -2.62; O 1.07 2.85 -1.01; O -1.75 -2.72 0.57; Si 0.68 3.37 0.47; Si 0.40 2.57 -2.46; O 0.31 -3.51 -0.89; O -3.04 -0.80 1.83; Si 1.51 -2.86 -1.72; O -3.43 -1.21 -0.73; Si -3.14 -1.93 0.70; O 2.74 -2.54 -0.71; Si -0.63 -3.85 0.36; O -0.87 3.84 0.39; Si -2.67 0.32 2.93"}}, "barrier_to_diffusion_eV": {"r²SCAN+rVV10": 1.32, "rev-vdW-DF2": 1.42, "PBE0-D3(BJ)": 1.35, "r²SCAN": 1.39}, "the_step_across_that_top_in_r²SCAN+rVV10": {"gas's_move_Å": 3.1, "film's_largest_move_Å": 0.7, "smallest_ring_found_that_the_gas_passes_through": "Si₇O₇", "larger_ring_found_around_the_gas_at_the_top": "Si₈O₈", "top_above_the_minima_on_its_two_sides,_at_the_relaxations'_settings_eV": [0.59, 0.61]}}, "cell 5": {"search": "The potential tried 72 windows and relaxed 51 hops among 34 sites, in 26,901 force calls. The path repeats after 17.0 Å. DFT was run at 7 of its 13 tops, and at 5 of rival paths.", "highest_top": {"energy_above_the_free_gas_eV": {"r²SCAN+rVV10": 0.38, "rev-vdW-DF2": 0.57, "PBE0-D3(BJ)": 0.51, "r²SCAN": 0.81}, "r²SCAN+rVV10": {"zero-point_energy_above_the_free_gas's_eV": 0.03, "gas's_wavenumbers_per_cm": [90, 110, 140, 190, 570], "gas's_bonds_Å": [1.967], "nearest_contacts_Å": "Cl···F 2.77, Cl···O 2.92, Cl···F 2.94, Cl···O 2.96, Cl···O 2.98, Cl···O 2.98", "gas's_Bader_charge": 0.03, "from_its_centre_to_the_untouched_film's_nearest_atom_Å": 2.47, "film's_largest_move_Å": "F 0.58", "film's_strain_energy_eV": 0.39, "film's_bonds_changed": "none", "gas's_atoms_from_its_centre_Å": "Cl -0.59 -0.40 0.68; Cl 0.59 0.40 -0.68", "film's_atoms_within_4_Å_of_that_centre": "O 2.27 -1.45 0.83; O 1.71 0.97 2.03; F -0.77 -2.12 -1.78; Si 2.26 -0.55 2.19; F -0.46 2.62 -1.95; O -2.49 1.01 -1.98; F -3.19 0.95 0.54; Si -1.28 1.61 -2.84; O -0.40 0.41 -3.47; O 0.82 3.30 0.96; Si 1.84 2.58 1.99; O 1.33 -1.37 3.22; O -2.09 -3.15 0.23; Si -3.65 0.60 -0.93; O -0.91 -2.72 2.52; O 2.99 -1.74 -1.70; Si 3.48 -1.81 -0.17; Si -1.73 -3.29 -1.33"}}, "barrier_to_diffusion_eV": {"r²SCAN+rVV10": 0.92, "rev-vdW-DF2": 1.1, "PBE0-D3(BJ)": 1.05, "r²SCAN": 1.01}, "the_step_across_that_top_in_r²SCAN+rVV10": {"gas's_move_Å": 5.1, "film's_largest_move_Å": 0.8, "smallest_ring_found_that_the_gas_passes_through": "Si₁₀O₁₀", "larger_ring_found_around_the_gas_at_the_top": "Si₁₂O₁₂", "top_above_the_minima_on_its_two_sides,_at_the_relaxations'_settings_eV": [0.84, 0.38]}}}, "run_times": ["r²SCAN+rVV10 relaxation and vibrations of the free gas, in VASP (2 atoms): 328 s on 16 vCPUs (AMD EPYC).", "single points in r²SCAN+rVV10, then rev-vdW-DF2, then r²SCAN, then PBE0-D3(BJ), in VASP, 16 runs (2 to 114 atoms): 321 to 2,671 s each on 16 vCPUs (AMD EPYC, Intel Xeon).", "r²SCAN+rVV10 relaxation of the film alone, in VASP, 10 runs (112 atoms): 262 to 681 s each on 16 vCPUs (AMD EPYC, Intel Xeon).", "the search for sites and paths with the learned potential PET-MAD-S 1.6, 5 runs (114 atoms): 1,990 to 7,680 s each on 16 vCPUs (AMD EPYC, Intel Xeon).", "r²SCAN+rVV10 relaxation of the gas at a site, in VASP, 17 runs (114 atoms): 178 to 629 s each on 16 vCPUs (AMD EPYC, Intel Xeon).", "r²SCAN+rVV10 search for the saddle at a top, in VASP, 27 runs (114 atoms): 308 to 1,381 s each on 16 vCPUs (AMD EPYC, Intel Xeon).", "r²SCAN+rVV10 relaxations from both sides of the highest top, in VASP, 5 runs (114 atoms): 1,189 to 2,452 s each on 16 vCPUs (AMD EPYC, Intel Xeon).", "single points in r²SCAN+rVV10, in VASP, 10 runs (112 atoms): 282 to 487 s each on 16 vCPUs (AMD EPYC).", "r²SCAN+rVV10 vibrations of the gas in the held film, in VASP, 10 runs (114 atoms): 612 to 1,040 s each on 16 vCPUs (AMD EPYC, Intel Xeon)."]}